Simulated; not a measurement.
{"formula": "Cr2Mn", "space_group": "I4/mmm", "property": "relaxed structure and formation energy", "method": {"name": "r²SCAN", "program": "dft", "known_error": "On magnetic metals in our tests, it missed measured formation enthalpies by 0.08 eV per atom and volumes by 2% on average. Its competing phases and elements may have used any of our builds. Put on one zero, their energies agreed within 0.13 meV per atom in nine of ten, but about one magnetic run in fifty ended in another state."}, "notes": ["A learned potential took the relaxation's first steps, and DFT finished it. No distortion of lower symmetry was looked for, except any that an order of spins or orbitals brings, so the crystal may be unstable against one.", "The hull is built from a list of measured and predicted phases of these elements, in the same method. Most of those were relaxed by a learned potential and then loosely by DFT, which in a few left the potential's cell as it was.", "In our tests the cohesive energies of 22 transition metals missed by 0.4 eV per atom on average, and a compound carries its elements' errors in proportion.", "The states at the Fermi level are averaged over about 0.1 eV.", "The formation energy is relative to antiferromagnetic bcc Cr and antiferromagnetic δ-Mn (lower in r²SCAN than its usual form).", "r²SCAN puts the magnetic metals Cr, Fe and Co too low in energy beside many of their compounds, so one that has been made can seem unstable, most of all where that element is among its competing phases. In our tests, the formation energies of CoSb, Co₂P, Zr₂Co, HfCo₂, FeGe, FeSi and Cr₃Si lay about 0.1 to 0.2 eV per atom above measured ones, but those of Pt's alloys with Cr or Fe (CrPt₃, FePt, FePt₃ and Fe₃Pt) lay about as far below.", "r²SCAN can give a metal moments that are too large, or that the real one lacks, and can choose the wrong order.", "r²SCAN's large moments on Cr or Mn made several metals' volumes over 5% too large in our tests."], "structure": {"cell": {"a": 2.981, "c": 9.355}, "sites": [["Cr", "4e", 0, 0, 0.3321], ["Mn", "2a", 0, 0, 0]], "relaxed_in": "r²SCAN", "before_relaxation": {"source": "a calculated one from the Alexandria database", "space_group": "I4/mmm", "cell": {"a": 2.829, "c": 8.485}, "sites": [["Cr", "4e", 0, 0, 0.3314], ["Mn", "2a", 0, 0, 0]]}}, "values": {"formation_energy_eV_per_atom": 0.03, "energy_above_hull_meV_per_atom": 30, "cohesive_energy_eV_per_atom": 3.37, "band_gap_eV": 0.0, "states_at_fermi_level_per_eV_per_atom": 0.45, "unenhanced_sommerfeld_coefficient_mJ_per_K2_per_mol_of_atoms": 1.05, "density_g_per_cm3": 6.35, "volume_Å3_per_atom": 13.86, "magnetic_order": "antiferromagnetic", "kind_of_order_is_decided_in_this_method": true, "net_moment_μB_per_formula_unit": 0.0, "dimensions_of_bonding": 3, "is_polar": false, "nearest_neighbours_Å": {"Cr–Cr": 2.61, "Cr–Mn": 2.63}, "neighbours": {"Cr": "8 Cr (4 at 2.61 and 4 at 2.98 Å) and 4 Mn at 2.63 Å", "Mn": "8 Cr at 2.63 Å and 4 Mn at 2.98 Å"}, "lowest_mixture_of_other_formulas": [{"formula": "Cr", "share_of_atoms": 0.667}, {"formula": "Mn", "share_of_atoms": 0.333}], "energy_above_that_mixture_meV_per_atom": 30}, "notes_on_the_results": {"notes": ["Another structure of this formula, one from Alexandria in space group Cmcm, lies 7 meV per atom below the crystal. That structure has a formation energy of 0.023 eV per atom and 13.8 Å³ per atom, and is listed with 6 atoms in its primitive cell. On its own mesh of k-points, that structure's gap is zero in r²SCAN."]}, "run_times": {"relaxation_and_ground_state": ["The learned potential PET-OMat, first guess at the structure, which DFT may not use (3 atoms): 10 s on 4 vCPUs (AMD EPYC).", "r²SCAN single point, 6 runs (3 atoms, spin-polarised): from 12 s (256 k-points) to 75 s (800 k-points, light settings) on 4 vCPUs (Intel Xeon), summing to 4.0 min.", "r²SCAN relaxation, 5 runs (spin-polarised): from 26 s (3 atoms, 972 k-points, 8 steps) to 40 s (3 atoms, 972 k-points, 9 steps) on 4 vCPUs (Intel Xeon), summing to 3.0 min.", "r²SCAN relaxation, 4 runs (spin-polarised): from 5 s (6 atoms, 486 k-points, 2 steps) to 17 s (3 atoms, 6,561 k-points, 7 steps) on 16 vCPUs (Intel Xeon), summing to 45 s.", "r²SCAN single point, 25 runs: from 6 s (3 atoms, 864 k-points, light settings) to 23 s (6 atoms, 576 k-points, spin-polarised, light settings) on 4 vCPUs (Intel Xeon), summing to 5.1 min.", "r²SCAN single point with band energies (6 atoms, 1,152 k-points, bands at 247 k-points, spin-polarised): 8 s on 16 vCPUs (Intel Xeon).", "Together these used 63 vCPU-minutes."]}}